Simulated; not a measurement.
{"formula": "BeO", "crystal": "BeO", "space_group": "P6_3mc", "property": "how much a point defect lowers the lattice thermal conductivity", "of": {"defect": "H between the atoms", "charge": 1, "unpaired_electrons": 0, "masses_amu": {"H": 1.0}, "1e20_per_cm3_as_percent_of_the_atoms": 0.069}, "series": ["Defects between the atoms in BeO, at a charge of +1, as scatterers of heat", "H between the atoms in BeO, at each charge, as a scatterer of heat", "H between the atoms in different crystals, at a charge of +1, as a scatterer of heat"], "method": {"programs": "VASP 6.6.1 for the forces, phono3py 4.13 for three-phonon scattering and the Boltzmann equation, FourPhonon 1.3 for four-phonon scattering, and our own scripts for the sum over the three lowest branches, isotope scattering (by Tamura's formula), relaxations, force constants and T-matrix", "steps": ["The defect's spin and starting structure were taken from a separate search of ours in VASP, among several structures. By that search's energies in r²SCAN, set against HSE06's band edges, this is its stable charge for Fermi levels from 0 to 5.54 eV above the valence-band top, in a gap of 9.56 eV.", "It was relaxed in r²SCAN in supercells of 72 and 192 sites, and from r²SCAN's structure in HSE06 and in PBEsol in 72, each at that method's own lattice constants, in a uniform background charge. Since one k-point can distort a defect in the small supercell, r²SCAN relaxed it there with 3 symmetric ones, and the force that one alone then leaves was taken out of the other two methods' relaxations. Its distances and stretching constants are given for the large supercell in r²SCAN, and for the small one in the other two.", "In each of those, force constants were calculated for the guest and its first neighbours, and for any far-moved or spin-bearing atoms and their neighbours, by moves of ±0.02 Å, with symmetry used for equivalent atoms. In r²SCAN's small supercell that was done for the nearest 19 atoms, out to about the second neighbours, and every method takes the outer ones' part from there. HSE06 and PBEsol take the change from the small supercell to the large one from r²SCAN. Further out, to about 7 Å, the change in the force constants comes from the defect's strain and the pure crystal's third-order constants.", "Each phonon's rate of scattering is the T-matrix's, which holds to all orders for one defect in an endless crystal (after Mingo and others, 2010). It's averaged over the defect's orientations, multiplied by the concentration, and added to the phonon's other rates. A rate that is given for a frequency is a weighted mean over the phonons within about 12% of it, each scaled to it as the fourth power (or within about 20% and as the square, for the pure crystal's). So near a sharp resonance it can be far from the rate at that very frequency. Mass and bonds interfere, so their separate parts don't add up to the whole. A resonance here is a frequency at which one scattering channel's phase shift rises through an odd multiple of π/2, where that channel scatters as strongly as it can. It may be sharp or very broad, and is counted only if the shift goes on by at least 0.1π before it falls back. The shifts are found with the crystal's spectrum smoothed over about 0.2% of its highest frequency, so a resonance that needs a sharper feature of that spectrum, such as a flat band's edge, isn't counted. In 200 tests on coarser grids of frequencies and wavevectors, 96% gave the same result within 3%. In the others the lowest resonance moved by up to 60%, or was found on only one grid.", "The pure crystal was relaxed in each method, at 0 K and with no thermal expansion. HSE06's was relaxed in r²SCAN with the hybrid's change in the forces and stress added, as found in a supercell of 72 atoms.", "Its harmonic force constants come from moving each atom by ±0.02 Å, in r²SCAN in a supercell of 192 atoms. HSE06's and PBEsol's are those, plus the method's own difference from r²SCAN in 72 atoms. Each supercell has one k-point, away from Γ, and a cutoff of 420 eV. The dipoles' long-range part has VASP's Born charges in PBEsol, and the electronic permittivity in r²SCAN from our DFT code. It's multiplied by 0.97 in HSE06 and 0.87 in PBEsol, as fitted to their distant force constants.", "Its third- and fourth-order constants were fitted to the forces in small, randomly shaken supercells, in r²SCAN and in PBEsol. HSE06 has no fit of its own. It takes r²SCAN's, with the third order multiplied by 1.06, the ratio of the two methods' cubic forces in one shaken supercell.", "The conductivity is the lattice's alone, with three-phonon, four-phonon and natural isotope scattering, and is a mean over directions unless one is named. Relaxation times were summed over a mesh of 10,625 wavevectors, except in the three lowest branches, which our own script summed over 6,000 distinct ones that crowd towards Γ. There the three- and four-phonon rates are interpolated, with the three-phonon ones near Γ calculated on meshes two and four times as fine. For longer waves than were calculated, both are taken to fall as the square of the frequency. What the full solution of the Boltzmann equation adds to the relaxation times' result was taken from a mesh of 2,025 wavevectors, and the tunnelling between branches was added."], "known_error": "This method missed our pass mark against measurements at 300 K. For 11 impurities that give few free carriers, r²SCAN's added thermal resistivity is typically off by a factor of 1.6, either way, where the mark was 1.5. The worst three are off by 2.5 to 3, and the conductivity itself typically by 22%. Of 21 pairs of their samples that differ clearly, 15 are in the right order. A twelfth impurity gave no result. No oxide or interstitial is in that check. It's much worse for dopants that give free carriers. For five in Si, 3C-SiC and GaN, the measured added resistivity is typically four times r²SCAN's, and can be far more, probably because the carriers' own scattering is left out. So these values aren't those of a crystal with that many free carriers. The change in the force constants is cut off beyond the nearest atoms, in every method alike. Against r²SCAN's own forces for a frozen sound wave, on ten dopants, that put the bonds' part of the scattering off by about 10% in the middle of the acoustic band, and by a typical factor of 1.5 (2.7 at worst) at the lowest frequencies tested, either way. Against published calculations of 12 defects, r²SCAN's added resistivity is within 40% for nine. For three shallow dopants it's about two to four times smaller than theirs, which we haven't explained."}, "results": {"r²SCAN": {"mean_conductivity_at_300_K_without_free_carriers_W_per_m_K": {"pure": 348, "1e17 per cm³": 347, "1e18 per cm³": 340, "1e19 per cm³": 296, "1e20 per cm³": 160, "1e21 per cm³": 45.8}, "defects_per_cm3_that_lower_it_by": {"a tenth": 5.9e+18, "half": 8.2e+19}, "with_1e20_defects_per_cm3": {"fall_at_300_K_percent": 54, "added_thermal_resistivity_at_300_K_m_K_per_kW": 3.4, "conductivity_at_300_K_with_part_of_the_scattering_W_per_m_K": {"the change of the bonds alone, as if the guest had no mass": 157}, "other_conductivities_W_per_m_K": {"across c, at 300 K": {"pure": 346, "with_defects": 164}, "along c, at 300 K": {"pure": 353, "with_defects": 153}, "at 200 K": {"pure": 692, "with_defects": 213}, "at 400 K": {"pure": 228, "with_defects": 130}, "at 600 K": {"pure": 131, "with_defects": 91.4}, "with boundaries that limit free paths to 20 nm, at 300 K": {"pure": 55.0, "with_defects": 43.8}, "with boundaries that limit free paths to 100 nm, at 300 K": {"pure": 155, "with_defects": 92.8}, "with boundaries that limit free paths to 1000 nm, at 300 K": {"pure": 291, "with_defects": 138}}, "below_which_half_of_the_heat_is_carried_by_relaxation_times_at_300_K": {"frequency_THz": {"pure": 11}, "free_path_nm": {"pure": 87}}, "mean_scattering_rates_of_phonons_at_300_K_per_ns": {"3 THz": {"in_the_pure_crystal": 11}, "4 THz": {"in_the_pure_crystal": 22}, "6 THz": {"in_the_pure_crystal": 56}, "8 THz": {"in_the_pure_crystal": 85}, "12 THz": {"in_the_pure_crystal": 73}}}, "lowest_resonance": {"frequency_THz": 4.3}, "the_guest's_neighbours": [{"to": "1 O", "distance_Å": 0.96, "stretching_constant_eV_per_Å2": 48.6}, {"to": "1 Be", "distance_Å": 1.78, "stretching_constant_eV_per_Å2": 3.1}, {"to": "3 Be", "distance_Å": 2.13, "stretching_constant_eV_per_Å2": 1.9}, {"to": "3 O", "distance_Å": 2.15, "stretching_constant_eV_per_Å2": -0.6}], "principal_stiffnesses_against_moving_that_atom_alone_eV_per_Å2": {"H": [1.2, 1.2, 53.8]}}, "HSE06": {"mean_conductivity_at_300_K_without_free_carriers_W_per_m_K": {"pure": 377, "1e17 per cm³": 376, "1e18 per cm³": 370, "1e19 per cm³": 322, "1e20 per cm³": 174, "1e21 per cm³": 51.2}, "defects_per_cm3_that_lower_it_by": {"a tenth": 6.2e+18, "half": 8.2e+19}, "with_1e20_defects_per_cm3": {"fall_at_300_K_percent": 54, "added_thermal_resistivity_at_300_K_m_K_per_kW": 3.1, "conductivity_at_300_K_with_part_of_the_scattering_W_per_m_K": {"the change of the bonds alone, as if the guest had no mass": 173}, "other_conductivities_W_per_m_K": {"across c, at 300 K": {"pure": 374, "with_defects": 177}, "along c, at 300 K": {"pure": 385, "with_defects": 167}, "at 200 K": {"pure": 749, "with_defects": 234}, "at 400 K": {"pure": 249, "with_defects": 141}, "at 600 K": {"pure": 146, "with_defects": 101}, "with boundaries that limit free paths to 20 nm, at 300 K": {"pure": 56.8, "with_defects": 45.0}, "with boundaries that limit free paths to 100 nm, at 300 K": {"pure": 162, "with_defects": 96.2}, "with boundaries that limit free paths to 1000 nm, at 300 K": {"pure": 312, "with_defects": 145}}, "below_which_half_of_the_heat_is_carried_by_relaxation_times_at_300_K": {"frequency_THz": {"pure": 11}, "free_path_nm": {"pure": 92}}, "mean_scattering_rates_of_phonons_at_300_K_per_ns": {"4 THz": {"in_the_pure_crystal": 22}, "6 THz": {"in_the_pure_crystal": 51}, "8 THz": {"in_the_pure_crystal": 75}, "12 THz": {"in_the_pure_crystal": 73}, "16 THz": {"in_the_pure_crystal": 85}}}, "lowest_resonance": {"frequency_THz": 4.5}, "the_guest's_neighbours": [{"to": "1 O", "distance_Å": 0.96, "stretching_constant_eV_per_Å2": 50.7}, {"to": "1 Be", "distance_Å": 1.77, "stretching_constant_eV_per_Å2": 3.3}, {"to": "2 Be", "distance_Å": 2.11, "stretching_constant_eV_per_Å2": 2.0}, {"to": "1 Be", "distance_Å": 2.13, "stretching_constant_eV_per_Å2": 1.9}, {"to": "2 O", "distance_Å": 2.13, "stretching_constant_eV_per_Å2": -0.7}, {"to": "1 O", "distance_Å": 2.16, "stretching_constant_eV_per_Å2": -0.7}], "principal_stiffnesses_against_moving_that_atom_alone_eV_per_Å2": {"H": [1.3, 1.3, 56.0]}}, "PBEsol": {"mean_conductivity_at_300_K_without_free_carriers_W_per_m_K": {"pure": 366, "1e17 per cm³": 365, "1e18 per cm³": 357, "1e19 per cm³": 311, "1e20 per cm³": 169, "1e21 per cm³": 46.6}, "defects_per_cm3_that_lower_it_by": {"a tenth": 5.5e+18, "half": 8.3e+19}, "with_1e20_defects_per_cm3": {"fall_at_300_K_percent": 54, "added_thermal_resistivity_at_300_K_m_K_per_kW": 3.2, "conductivity_at_300_K_with_part_of_the_scattering_W_per_m_K": {"the change of the bonds alone, as if the guest had no mass": 162}, "other_conductivities_W_per_m_K": {"across c, at 300 K": {"pure": 362, "with_defects": 172}, "along c, at 300 K": {"pure": 376, "with_defects": 164}, "at 200 K": {"pure": 738, "with_defects": 222}, "at 400 K": {"pure": 241, "with_defects": 137}, "at 600 K": {"pure": 140, "with_defects": 97.0}, "with boundaries that limit free paths to 20 nm, at 300 K": {"pure": 55.7, "with_defects": 44.7}, "with boundaries that limit free paths to 100 nm, at 300 K": {"pure": 158, "with_defects": 96.5}, "with boundaries that limit free paths to 1000 nm, at 300 K": {"pure": 301, "with_defects": 144}}, "below_which_half_of_the_heat_is_carried_by_relaxation_times_at_300_K": {"frequency_THz": {"pure": 10}, "free_path_nm": {"pure": 91}}, "mean_scattering_rates_of_phonons_at_300_K_per_ns": {"4 THz": {"in_the_pure_crystal": 22}, "6 THz": {"in_the_pure_crystal": 49}, "8 THz": {"in_the_pure_crystal": 70}, "12 THz": {"in_the_pure_crystal": 74}, "16 THz": {"in_the_pure_crystal": 94}}}, "lowest_resonance": {"frequency_THz": 3.4}, "the_guest's_neighbours": [{"to": "1 O", "distance_Å": 0.98, "stretching_constant_eV_per_Å2": 43.5}, {"to": "1 Be", "distance_Å": 1.76, "stretching_constant_eV_per_Å2": 3.1}, {"to": "1 O", "distance_Å": 2.12, "stretching_constant_eV_per_Å2": -0.7}, {"to": "2 Be", "distance_Å": 2.13, "stretching_constant_eV_per_Å2": 1.9}, {"to": "2 O", "distance_Å": 2.14, "stretching_constant_eV_per_Å2": -0.7}, {"to": "1 Be", "distance_Å": 2.14, "stretching_constant_eV_per_Å2": 1.9}], "principal_stiffnesses_against_moving_that_atom_alone_eV_per_Å2": {"H": [1.1, 1.1, 48.4]}}}, "structure": {"host": {"cell_in_Å": {"r²SCAN": {"a": 2.693, "c": 4.374}, "HSE06": {"a": 2.684, "c": 4.36}, "PBEsol": {"a": 2.694, "c": 4.376}}, "sites_in_r²SCAN": [["Be", "2b", 0.3333, 0.6667, 0.0001], ["O", "2b", 0.3333, 0.6667, 0.3779]], "starting_structure": "a measured one from the Crystallography Open Database"}, "the_guest's_place_in_r²SCAN_as_fractions_of_the_cell": [0.664, 0.334, 0.703], "nearby_atoms_in_r²SCAN_in_Å_from_the_guest_with_x_along_a_and_y_in_the_plane_of_a_and_b": [["H", 0.0, 0.0, 0.0], ["O", 0.01, 0.0, 0.96], ["Be", 0.01, 0.0, -1.78], ["Be", -1.41, 0.82, 1.37], ["Be", 0.01, -1.63, 1.37], ["O", -1.34, 0.78, -1.47], ["Be", 1.42, 0.82, 1.37], ["O", 0.01, -1.56, -1.47], ["O", 1.36, 0.78, -1.47], ["O", -2.68, 0.01, 0.77], ["O", -1.34, 2.32, 0.77], ["O", 1.34, -2.33, 0.77], ["O", 1.35, 2.32, 0.77], ["O", -1.33, -2.33, 0.77], ["O", 2.69, 0.0, 0.77], ["Be", -1.34, 2.34, -0.89], ["Be", -2.69, -0.01, -0.89], ["Be", 1.36, -2.33, -0.89], ["Be", 1.35, 2.34, -0.89], ["Be", -1.35, -2.33, -0.89], ["Be", 2.7, -0.01, -0.89]]}, "notes": {"on all the methods": ["These values are for this defect alone, spread at random, with no clusters or precipitates. The higher concentrations may be far more than the crystal can dissolve.", "A charged defect comes with free carriers or with other defects that balance its charge, and their own scattering is left out, as is any heat that carriers conduct. For a shallow dopant, the free carriers can scatter more than the dopant does.", "The charge's pull on the ions is included only within the supercell. In 16 tests in r²SCAN, carrying it on to 11 Å by Coulomb's law typically raised the added resistivity by about 10% (from −4 to +21%), so it's probably a little low here, unless other charges screen that pull. The rates at the lowest frequencies typically rose by half, and at most nearly threefold, while some others fell. In 56 more tests it moved the lowest resonance by over 10% in about a tenth, and at most by a factor of two.", "In r²SCAN the defect has less symmetry in the small supercell than in the large one. So where HSE06 and PBEsol split neighbours or stiffnesses that are alike in r²SCAN, that's probably their small supercell's doing.", "Spin–orbit coupling is left out.", "In r²SCAN, the added resistivity at 1e20 per cm³ changes by 0.98% without the finest mesh of wavevectors, by relaxation times, and by 0.36% if the second neighbours' own force constants come from the strain alone.", "The pure crystal's own force constants and scattering rates were calculated once beforehand, in 112 core-hours, which the runs below leave out.", "VASP prints its BRMIX warning once in a charged cell's first, rough run, since that starts from neutral atoms' density. That one is harmless."], "on r²SCAN": ["The guest is held so loosely that it would move by 0.34 Å (root mean square) along its softest direction at 300 K, against 0.05 Å in the pure crystal. Harmonic force constants describe that poorly, so these values are rough."], "on HSE06": ["The guest is held so loosely that it would move by 0.32 Å (root mean square) along its softest direction at 300 K, against 0.05 Å in the pure crystal. Harmonic force constants describe that poorly, so these values are rough."], "on PBEsol": ["The guest is held so loosely that it would move by 0.41 Å (root mean square) along its softest direction at 300 K, against 0.05 Å in the pure crystal. Harmonic force constants describe that poorly, so these values are rough."]}, "run_times": ["r²SCAN relaxation in VASP (73 atoms): 393 s on 32 vCPUs (AMD EPYC).", "r²SCAN relaxation in VASP, 2 runs (73 to 193 atoms): 47 to 702 s each on 16 vCPUs (AMD EPYC).", "r²SCAN force constants in VASP, 5 runs (73 to 193 atoms): 180 to 3,264 s each on 16 vCPUs (AMD EPYC).", "the change in the force constants, and the supercell's stability, 8 runs: 1 to 2 s each on 4 vCPUs (AMD EPYC, Intel Xeon).", "the T-matrix, and the Boltzmann equation in phono3py, 3 runs: 245 to 455 s each on 16 vCPUs (AMD EPYC).", "the scattering's phase shifts, for any resonances, 3 runs: 62 to 70 s each on 16 vCPUs (Intel Xeon).", "HSE06 relaxation in VASP (73 atoms): 217 s on 16 vCPUs (AMD EPYC).", "HSE06 force constants in VASP (73 atoms): 2,592 s on 16 vCPUs (AMD EPYC).", "PBEsol relaxation in VASP (73 atoms): 65 s on 16 vCPUs (Intel Xeon).", "PBEsol force constants in VASP (73 atoms): 488 s on 16 vCPUs (AMD EPYC)."]}